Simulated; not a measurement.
{"formula": "Sb2TeSe2", "space_group": "R-3m", "property": "shifts of the vibrations at Γ with pressure", "method": {"name": "harmonic modes at Γ, from force constants by displacements in r²SCAN+rVV10, in cells with 2% less and more volume, with the shape and atoms relaxed", "program": "The DFT code, with our own scripts for the modes and their slopes", "known_error": "In our tests on 14 insulators without moments, half of 62 measured slopes, all under 10 cm⁻¹ per GPa, were met within 0.4, and nine in ten within 1.1."}, "notes": ["A Grüneisen parameter is −d ln ν/d ln V, and a slope is that times the frequency over the bulk modulus, both at zero pressure and 0 K.", "Under 50 cm⁻¹ neither a Grüneisen parameter nor a slope counts as a value, since a small error in the forces can change them much.", "In our tests, two codes' Grüneisen parameters differed by up to 0.15 for lines above 170 cm⁻¹, and mostly by up to 0.4 for those from 90 to 150, and none under 90 was compared. For a line near 90 cm⁻¹ that pressure softens fast, they were −5.9 and −4.4.", "Polar modes are taken at their transverse frequencies.", "Wavevectors q are in the reciprocal axes of the conventional cell.", "The values leave out spin–orbit coupling.", "The remaining notes are on the crystal's structure and ground state.", "Without spin–orbit coupling, a narrow gap in r²SCAN+rVV10 of a compound of Sb, Te, Hg or Tl can be too wide as well as too narrow.", "With spin–orbit coupling a gap in r²SCAN+rVV10 is usually too narrow, so it needn't be nearer the real one than the gap without."], "caution": "Some of these results are doubtful; see the notes after them.", "values": {"highest_mode_slope_cm-1_per_GPa": 2.7, "highest_mode_gruneisen_parameter": 0.44, "least_gruneisen_parameter_of_modes_from_50_cm-1": 0.24, "modes": [{"frequency_cm-1": 49, "symmetry": "Eu", "allowed_in": "infrared", "gruneisen_parameter": null, "slope_cm-1_per_GPa": null, "kinetic_energy_and_motion": "Sb 54%, Se 29%, Te 18%; stretches Sb–Se"}, {"frequency_cm-1": 54, "symmetry": "Eg", "allowed_in": "Raman", "gruneisen_parameter": 1.4, "slope_cm-1_per_GPa": 2.4, "kinetic_energy_and_motion": "Sb 76%, Se 24%"}, {"frequency_cm-1": 84, "symmetry": "A1g", "allowed_in": "Raman", "gruneisen_parameter": 1.7, "slope_cm-1_per_GPa": 4.6, "kinetic_energy_and_motion": "Sb 50%, Se 50%"}, {"frequency_cm-1": 112, "symmetry": "Eu", "allowed_in": "infrared", "gruneisen_parameter": 0.5, "slope_cm-1_per_GPa": 1.9, "kinetic_energy_and_motion": "Te 58%, Se 42%"}, {"frequency_cm-1": 124, "symmetry": "A2u", "allowed_in": "infrared", "gruneisen_parameter": 0.4, "slope_cm-1_per_GPa": 1.6, "kinetic_energy_and_motion": "Te 73%, Se 20%"}, {"frequency_cm-1": 131, "symmetry": "Eg", "allowed_in": "Raman", "gruneisen_parameter": 1.4, "slope_cm-1_per_GPa": 5.7, "kinetic_energy_and_motion": "Se 76%, Sb 24%; stretches Sb–Se"}, {"frequency_cm-1": 176, "symmetry": "A2u", "allowed_in": "infrared", "gruneisen_parameter": 0.24, "slope_cm-1_per_GPa": 1.4, "kinetic_energy_and_motion": "Se 50%, Sb 47%; stretches Sb–Se"}, {"frequency_cm-1": 195, "symmetry": "A1g", "allowed_in": "Raman", "gruneisen_parameter": 0.44, "slope_cm-1_per_GPa": 2.7, "kinetic_energy_and_motion": "Se 50%, Sb 50%; stretches Sb–Se"}], "bulk_modulus_GPa": 31, "percent_change_of_axes_for_1_percent_of_volume": {"a": 0.16, "c": 0.68}}, "structure": {"cell": {"a": 4.117, "c": 29.584}, "sites": [["Sb", "6c", 0, 0, 0.403], ["Te", "3a", 0, 0, 0], ["Se", "6c", 0, 0, 0.2131]], "relaxed_in": "r²SCAN+rVV10", "starting_structure": "a calculated one from the Materials Project"}, "ground_state": {"method": "r²SCAN+rVV10", "program": "dft", "energy_above_hull_meV_per_atom": 47, "magnetic_order": "none"}, "notes_on_the_results": {"notes": ["Its harmonic spectrum, by frozen waves, has a mode of 14i cm⁻¹ at q = (0, 1/2, 1), so the crystal may distort at 0 K, and all of this is for the undistorted structure.", "The remaining notes are on the crystal's structure and ground state.", "Another structure of this formula, one from the Materials Project in space group R3m, lies 38 meV per atom below the crystal."]}, "run_times": {"this_property": ["r²SCAN+rVV10 relaxation in a fixed cell, 7 runs (5 atoms, 338 k-points): from 6 s (1 step) to 12 s (5 steps) on 16 vCPUs (AMD EPYC), summing to 58 s.", "r²SCAN+rVV10 finite-difference Γ-point phonons with their ground state, 4 runs (5 atoms): from 30 s (338 k-points) to 69 s (1,058 k-points) on 16 vCPUs (AMD EPYC), summing to 3.6 min.", "Together these used 73 vCPU-minutes."]}}